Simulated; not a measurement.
{"formula": "Rb4P3", "space_group": "Cmcm", "property": "band gap", "method": {"name": "HSE06, without phonons or spin–orbit coupling", "program": "dft", "known_error": "We have no test on such magnets, and in our tests on 44 magnetic insulators of 3d metals HSE06 missed the measured gap by 0.7 eV on average."}, "notes": ["Whether the gap is direct is judged in the zone of the magnetic cell, which is twice as large as the crystal's primitive cell and folds its bands.", "The remaining notes are on the crystal's structure and ground state.", "r²SCAN+rVV10 can choose the wrong magnetic order, or give one to a crystal that really has none."], "values": {"band_gap_eV": 0.79, "gap_type": "direct", "least_direct_gap_eV": 0.79, "sizes_of_the_largest_moments_within_atomic_spheres_μB": {"P": 0.14}}, "structure": {"cell": {"a": 5.273, "b": 11.584, "c": 15.019}, "sites": [["Rb", "4a", 0, 0, 0], ["Rb", "4c", 0, 0.0216, 0.25], ["Rb", "8f", 0, 0.3109, 0.1115], ["P", "4c", 0, 0.7167, 0.25], ["P", "8f", 0, 0.3789, 0.6248]], "relaxed_in": "r²SCAN+rVV10", "starting_structure": "a calculated one, made by putting other elements into a structure from the Materials Project or the Crystallography Open Database and relaxing it with the learned potential PET-OMat"}, "ground_state": {"method": "r²SCAN+rVV10", "program": "dft", "energy_above_hull_meV_per_atom": 1, "band_gap_eV": 0.38, "magnetic_order": "antiferromagnetic"}, "run_times": {"this_property": ["HSE06 single point with band energies (28 atoms, 6 k-points, bands at 9 k-points, spin-polarised): 35 s on 32 vCPUs (AMD EPYC)."]}}